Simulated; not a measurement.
{"formula": "CeNiPuO6", "space_group": "P-31c", "property": "refractive index and optical absorption", "method": {"name": "r²SCAN+U by independent particles, moved to HSE06's gap, without excitons, local fields, phonons or spin–orbit coupling", "program": "dft", "known_error": "In our test on PbTe, whose gap spin–orbit coupling nearly closes, this method falsely made it a solar cell of 28% efficiency."}, "notes": ["Spin–orbit coupling, which is left out, splits a partly filled f shell, and may change the gap and this spectrum markedly.", "The onsets share the error of HSE06's gap. We have no test on such magnets, and in our tests on four magnetic dioxides of actinides HSE06 missed the measured gap by 0.3 eV on average.", "The remaining notes are on the crystal's structure and ground state.", "A partly filled 5f shell has several states in r²SCAN, and a calculation can end in one that is up to 0.1 eV per atom above the lowest, with another gap and another ranking of the magnetic orders.", "r²SCAN puts the filled 5f levels of plutonium too high and the empty ones too low, so the real gap may be much wider than r²SCAN's, as it was by 1.5 to 2 eV in our tests of three dioxides.", "With spin–orbit coupling a gap in r²SCAN+U is usually too narrow, so it needn't be nearer the real one than the gap without.", "r²SCAN+U can choose the wrong magnetic order, or give one to a crystal that really has none."], "caution": "Some of these results are doubtful; see the notes after them.", "values": {"refractive_index_at_long_wavelengths": 2.39, "electronic_permittivity": 5.72, "refractive_index_at_589_nm": 2.6, "refractive_index_at_589_nm_by_polarisation": {"across c": 2.64, "along c": 2.51}, "birefringence_at_long_wavelengths": 0.087, "birefringence_at_589_nm": 0.122, "abbe_number": null, "onset_of_direct_absorption_at_1_per_μm_eV": 2.4, "onset_above_band_gap_eV": 0.05, "onset_of_direct_absorption_at_10_per_μm_eV": 2.99, "direct_absorption_at_589_nm_per_μm": 0, "efficiency_of_an_ideal_solar_cell_0.5_μm_thick_by_direct_absorption_percent": 13.5}, "structure": {"cell": {"a": 5.247, "c": 10.066}, "sites": [["Ce", "2b", 0, 0, 0], ["Ni", "2c", "1/3", "2/3", 0.25], ["Pu", "2d", "2/3", "1/3", 0.25], ["O", "12i", 0.0006, 0.3476, 0.6361]], "relaxed_in": "r²SCAN+U (U = 1 eV on Ce and 2.4 eV on Ni)", "starting_structure": "a calculated one from the Alexandria database"}, "ground_state": {"method": "r²SCAN+U", "program": "dft", "energy_above_hull_meV_per_atom": 100, "magnetic_order": "ferromagnetic"}, "notes_on_the_results": {"notes": ["Spin–orbit coupling takes much of r²SCAN+U's gap, so this spectrum, which lacks it, may be far from the real one.", "Every transition is moved up by 1.54 eV, which makes the least direct gap 2.35 eV, as in HSE06. That is also its band gap.", "The transition across r²SCAN+U's least direct gap, at M, is forbidden or nearly so: its Kane energy 2|p|²/m is under 0.01 eV. The first transition at that point whose mean Kane energy is 1 eV or more lies 2.94 eV higher.", "The polarisations' onsets lie close together: their spread, from where one reaches 1 per μm to where all do, is 0.01 eV.", "Up to 9 eV, the mean ε₂, smoothed by 0.1 eV, has peaks of 4.3 at 3.2 eV, 4.2 at 4.1 eV, 5.0 at 5.2 eV and 5.3 at 5.9 eV.", "The mean index rises by 0.1317 from 656 to 486 nm, for an Abbe number of 12.1, which doesn't count, since the crystal absorbs at or near those wavelengths.", "Sunlight (AM1.5G) offers 8.2 mA/cm² above the band gap of 2.35 eV, of which a film 500 nm thick on a mirror, with no reflection at its front, absorbs 7.2. With only the radiative loss of a perfect absorber with that gap, a film's efficiency would be 13.5%. That is as uncertain as the absorption near the edge.", "The shift exceeds the gap that it corrects, so the strength of the absorption near the edge is uncertain. Where that absorption is strong, the index is uncertain too, even at long wavelengths. In a magnet one shift for all transitions is crude, and those within an ion's own shell, which colour many such crystals, are missing. With Pu, spin–orbit coupling could lower the edge by anything from almost nothing to about 1.2 eV, and no value from this spectrum is corrected for that. If p, d or f levels of Pu form a band edge, spin–orbit coupling mixes them, which can brighten a weak or forbidden transition, though not one that parity forbids. r²SCAN+U misplaces the f levels of Ce and Pu, so the transitions from or to them are unreliable.", "The remaining notes are on the crystal's structure and ground state.", "The ground state's moments on plutonium are the spins alone, without the orbital moments that spin–orbit coupling brings. The real moments on plutonium, and their order, may be quite different, or they may vanish."]}, "run_times": {"this_property": ["HSE06 single point, 2 runs (18 atoms, 32 k-points, spin-polarised): 93 s to 8.5 min each on 16 vCPUs (Intel Xeon).", "PBEsol+U single point, 2 runs (18 atoms, 12 k-points, spin-polarised): 19 to 30 s each on 4 vCPUs (Intel Xeon).", "PBEsol+U search for the lowest filling of the orbitals (18 atoms, 12 k-points, spin-polarised, light settings): 6.0 min on 4 vCPUs (Intel Xeon).", "r²SCAN+U single point with independent-particle optics, 2 runs (18 atoms, 196 k-points, spin-polarised): 74 s (1 k-point for the optics, 82 empty bands) and 12 min (111 empty bands, k·p interpolation between the k-points) on 16 vCPUs (Intel Xeon).", "Together these used 6.7 vCPU-hours."]}}